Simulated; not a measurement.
{"formula": "KPbFeOF6", "space_group": "P2_1/m", "property": "band gap", "method": {"name": "HSE06, without phonons or spin–orbit coupling, but for the values that name the coupling", "program": "dft", "known_error": "In our tests on 44 magnetic insulators of 3d metals, HSE06 missed the measured gap, mostly an edge of absorption, by 0.7 eV on average, and was usually too wide."}, "notes": ["Those differ slightly, which adds to the error of any difference between the runs, and can by itself fail a check.", "Excitations within a partly filled d shell can absorb light far below this gap.", "That is with the moments along c, and is only an estimate, since a magnet's band edges may be other states in the two methods.", "Coordinates of k are in the reciprocal axes of the conventional cell.", "The remaining notes are on the crystal's structure and ground state.", "r²SCAN+U can choose the wrong magnetic order, or give one to a crystal that really has none."], "caution": "The crystal's structure or ground state is in some doubt; see the notes after the results.", "values": {"band_gap_eV": 4.14, "gap_type": "direct", "valence_top_at": "zone-boundary point k = (0, 0, 0.5)", "conduction_bottom_at": "zone-boundary point k = (0, 0, 0.5)", "least_direct_gap_eV": 4.14, "band_gap_with_spin_orbit_eV": 4.15, "sizes_of_the_largest_moments_within_atomic_spheres_μB": {"Fe": 4.07, "O": 0.56, "F": 0.12}}, "structure": {"cell": {"a": 10.727, "b": 6.029, "c": 10.748, "beta": 111.66}, "sites": [["K", "2e", 0.1249, 0.25, 0.1243], ["K", "2e", 0.6251, 0.25, 0.6256], ["Pb", "2e", 0.2343, 0.25, 0.5145], ["Pb", "2e", 0.7334, 0.25, 0.0161], ["Fe", "2e", 0.4841, 0.25, 0.2659], ["Fe", "2e", 0.9842, 0.25, 0.7672], ["O", "2e", 0.8417, 0.25, 0.4097], ["O", "2e", 0.909, 0.25, 0.3414], ["F", "2e", 0.0899, 0.25, 0.6613], ["F", "2e", 0.371, 0.25, 0.3779], ["F", "2e", 0.5906, 0.25, 0.161], ["F", "2e", 0.8718, 0.25, 0.8799], ["F", "4f", 0.091, 0.0228, 0.8896], ["F", "4f", 0.1389, 0.5218, 0.3379], ["F", "4f", 0.3623, 0.0219, 0.1593], ["F", "4f", 0.411, 0.5205, 0.6119]], "relaxed_in": "r²SCAN+U (U = 2.5 eV on Fe)", "starting_structure": "a calculated one from the Alexandria database"}, "ground_state": {"method": "r²SCAN+U", "program": "dft", "energy_above_hull_meV_per_atom": 0, "band_gap_eV": 2.76, "band_gap_with_spin_orbit_eV": 2.76, "magnetic_order": "antiferromagnetic", "kind_of_order_is_decided_in_this_method": false}, "notes_on_the_results": {"notes": ["The conduction bands are as low at Γ, to within 0.01 eV.", "The gap with spin–orbit coupling is HSE06's, plus the 0.01 eV that the coupling adds to the gap in r²SCAN+U on this structure.", "The remaining notes are on the crystal's structure and ground state.", "The crystal's relaxation began in space group P-1 with 20 atoms in the primitive cell, and didn't keep that symmetry.", "The crystal holds O₂ or O₃ units that are hardly reduced. They gain from oxygen's fitted energy without having reacted, so it looks more stable than it is.", "The magnetic order is undecided, since the lowest states are too close to rank with confidence."]}, "run_times": {"this_property": ["HSE06 single point with band energies (40 atoms, 12 k-points, bands at 4 k-points, spin-polarised): 4.8 min on 32 vCPUs (Intel Xeon).", "PBEsol+U single point (40 atoms, 8 k-points, spin-polarised): 60 s on 4 vCPUs (Intel Xeon).", "PBEsol+U single point (40 atoms, 8 k-points, spin-polarised): 2.6 min on 16 vCPUs (Intel Xeon).", "HSE06 single point with band energies, 2 runs (40 atoms, 12 k-points, bands at 4 k-points, spin-polarised): 17 to 22 min each on 32 vCPUs (Intel Xeon).", "PBEsol+U search for the lowest filling of the orbitals (40 atoms, 8 k-points, spin-polarised, light settings): 1.8 min on 4 vCPUs (Intel Xeon).", "Together these used 24 vCPU-hours."]}}